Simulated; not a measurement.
{"formula": "Bi2PdF8", "space_group": "C2/m", "property": "Bader charges", "method": {"name": "r²SCAN+rVV10, with Bader's analysis of the density", "program": "our DFT code", "known_error": "In our tests on over 100 crystals, our DFT code's and VASP's mean charges of an element differed by 0.01 e in the median, and by about 0.3 e at most, in perchlorates, where our DFT code's match a calculation with all the electrons."}, "notes": ["Sites are numbered by element in the order of the structure's list, and are given only where an element's atoms differ by 0.05 e or more.", "A Bader charge is not an oxidation state: in a salt it's usually smaller, and in an alloy it also counts how the atoms share the space.", "Our own script averages the atoms' charges, and gives any maximum of the density on a bond between two like atoms of a non-metal or metalloid to those atoms.", "The values leave out spin–orbit coupling.", "The remaining notes are on the crystal's structure and ground state.", "Without a U, the gap in r²SCAN+rVV10 of a compound with moments on an open d shell can be several times too narrow.", "r²SCAN+rVV10 can choose the wrong magnetic order, or give one to a crystal that really has none."], "values": {"mean_charges_e": {"Bi": 2.28, "Pd": 1.35, "F": -0.74}, "charges_of_unlike_sites_e": {"F1": -0.74, "F2": -0.76, "F3": -0.76, "F4": -0.69}, "mean_basin_volumes_Å3": {"Bi": 15.3, "Pd": 15.1, "F": 12.0}}, "structure": {"cell": {"a": 13.576, "b": 3.68, "c": 5.846, "beta": 103.52}, "sites": [["Bi", "4i", 0.3288, 0, 0.3103], ["Pd", "2a", 0, 0, 0], ["F", "4i", 0.0964, 0, 0.5054], ["F", "4i", 0.1616, 0, 0.9831], ["F", "4i", 0.2907, 0, 0.6677], ["F", "4i", 0.4874, 0, 0.2095]], "relaxed_in": "r²SCAN+rVV10", "starting_structure": "a calculated one from the Alexandria database"}, "ground_state": {"method": "r²SCAN+rVV10", "program": "our DFT code", "energy_above_hull_meV_per_atom": 61, "magnetic_order": "antiferromagnetic"}, "run_times": {"this_property": ["Our DFT code, r²SCAN+rVV10 single point with Bader charges (22 atoms, 150 k-points, spin-polarised): 39 s on 16 vCPUs (AMD EPYC)."]}}